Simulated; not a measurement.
{"formula": "CaInSb", "space_group": "Cmcm", "property": "Mössbauer parameters", "of": {"nucleus": "121Sb"}, "method": {"name": "r²SCAN+rVV10", "program": "dft", "known_error": "In our tests its isomer shifts missed 16 measured ones by 0.5 mm/s on average, and its quadrupole couplings missed 83 measured ones of various elements, three of them Sb's, by 10% in the median."}, "notes": ["The parameters are for atoms at rest. Velocities are for the γ ray of 37.13 keV. The coupling is eQVzz, for the ground level's tabulated quadrupole moment Q of −543 mb (Stone, IAEA, INDC(NDS)-0833, 2021).", "The isomer shift is against InSb, from the density at the nucleus by a straight line that is fitted to the measured shifts of 16 sites. In our tests that line put InSb itself at +0.47 mm/s, and not at zero. How well it ranks similar crystals hasn't been tested.", "Spin–orbit coupling is left out, which can move the gradients at and beside In and Sb. In our tests it moved some heavy elements' by next to nothing, and Bi's in Bi₂Se₃ by over half."], "values": {"sites": {"Sb": {"isomer_shift_mm_per_s": 1.01, "quadrupole_coupling_mm_per_s": 7.06, "Vzz_1e21_V_per_m2": -16.1, "asymmetry": 0.13, "Vzz_axis": "along c"}}}, "structure": {"cell": {"a": 4.26, "b": 17.456, "c": 4.955}, "sites": [["Ca", "4c", 0, 0.1674, 0.25], ["In", "4c", 0, 0.9627, 0.25], ["Sb", "4c", 0, 0.349, 0.25]], "relaxed_in": "r²SCAN+rVV10", "starting_structure": "a calculated one from the Alexandria database"}, "ground_state": {"method": "r²SCAN+rVV10", "program": "dft", "energy_above_hull_meV_per_atom": 0, "magnetic_order": "none"}, "notes_on_the_results": {"notes": ["By Löwdin's projections, Sb's valence shell holds 1.53 s and 3.96 p electrons, of which the p orbital along the axis of Vzz holds 1.49 electrons, and the two across it 1.23 each on average. These counts move charge from anions to cations, so they compare only between sites with like neighbours, and to about 0.03 electron. In our tests such counts followed large changes of a gradient, but not always those of about 10%. In a few test crystals an s electron was worth about −19 mm/s of shift, and a p electron +1."]}, "run_times": {"this_property": ["r²SCAN+rVV10 single point with electric field gradients, 2 runs (6 atoms): 10 s (1,080 k-points) and 17 s (2,240 k-points) on 16 vCPUs (AMD EPYC).", "r²SCAN+rVV10 single point (6 atoms, 450 k-points): 26 s on 4 vCPUs (AMD EPYC).", "Together these used 8.9 vCPU-minutes."]}}